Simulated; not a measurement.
{"material": "Fm-3m Au(111) on Fd-3m YIr₂(111)", "family": "joints between two conductors", "design": {"substrate": "YIr2", "film": "Au", "fit": 1}, "method": "One abrupt interface between two stoichiometric slabs in vacuum, at 0 K, with the film strained to the substrate. Indices are on the axes of each space group's standard setting. Each crystal was relaxed beforehand in r²SCAN+rVV10 in VASP. The learned potential PET-MAD ranked its faces and endings, and with D3 chose the arrangement, and but for magnetic metals and some other magnets set the film's thinning and inner displacements and each slab's far face, which DFT holds as they are. r²SCAN+rVV10 in our DFT code (PAW, 480 eV, dipole correction) relaxed up to 6 Å on each side of the interface, and the same atoms of each slab alone, for up to three pairs of endings. The values are those of the pair with the highest work of separation less the cost of its two cuts, which is the potential's less what the bare slabs gain in DFT.", "check_against_measurements": {"summary": "The works were compared with published values for 30 pairs. The 6 pairs of solid elements, whose values rest on estimated surface energies, were 0.27 J/m² off (root mean square), but the 24 of a metal on a carbide, nitride or boride, mostly measured as liquid drops and then raised by 28% (the median by which the solid metals' calculated surface energies exceed their liquids' measured surface tensions), were 1.3 J/m² too high on average, and their differences hardly beat predicting none (1.15 against 1.26 J/m²). The work functions of 41 faces, nearly all of elements, were 0.31 eV off, and 0.11 eV too low on average. Works between other compounds, and the distance, are unchecked. About a fifth of the library was added after this comparison: most of its magnets, ordered alloys and semimetals, every crystal of over 24 atoms, and those with Pr, Nd or a noble gas.", "properties": {"work of separation": {"bar": "missed, with an error in a change of 1.18 J/m², against a bar of 0.45 and 1.44 for predicting no change", "least_change_taken_as_resolved": "1.45 J/m²"}, "contact potential": {"bar": "missed, with an error in a change of 0.41 eV, against a bar of 0.30 and 0.82 for predicting no change", "least_change_taken_as_resolved": "0.45 eV"}}}, "warnings": ["Nothing tests how far the two crystals would react in time, or whether this interface could be grown. Other faces, endings or oxygen contents can give very different values."], "caution": "Some of these results are doubtful; see the notes after them.", "substrate": {"formula": "YIr2", "space_group": "Fd-3m", "lattice_lengths_A": [7.514, 7.514, 7.514], "face": "(111)", "cells_in_the_ending": 1, "outer_planes_before_relaxing": "Y, Ir at 0.5 Å, Y at 1.1 Å, Ir₃ at 2.7 Å", "on_the_relaxed_bare_face": "each element's outermost atom lies at a depth of 0.0 Å for Y and 0.5 Å for Ir", "bare_work_function_eV": 3.85}, "film": {"formula": "Au", "space_group": "Fm-3m", "lattice_lengths_A": [4.112, 4.112, 4.112], "face": "(111)", "cells_in_the_ending": 1, "outer_planes_before_relaxing": "Au, Au at 2.4 Å", "note": "The lattice lengths are the unstrained crystal's, and the bare levels the strained film's.", "bare_work_function_eV": 5.22}, "fit": "13 cells of Au(111) on 4 of YIr₂(111), with [4-1-3] along [10-1], in 97.8 Å² and 137 atoms; the film is strained by +1.4% and +1.4% in the plane and −1.9% along its normal", "values": {"work_of_separation_J_per_m2": 3.38, "shortest_distance_across_A": 2.73, "contact_potential_eV": 1.37}, "standard_errors": {}, "definitions": {"work_of_separation_J_per_m2": "The energy to part the interface into two relaxed slabs, with the film still strained.", "shortest_distance_across_A": "The shortest distance between an atom of the substrate and one of the film.", "contact_potential_eV": "The film's work function less the substrate's, on the bare faces that join."}, "search": ["the learned potential PET-MAD, with D3's dispersion, relaxed 48 placings of 3 pairs of endings, and has a work of separation of 3.36 J/m² for this one", "YIr₂ ends, before relaxing and in one cell of its face, in Y, Ir at 0.5 Å, Y at 1.1 Å, Ir₃ at 2.7 Å"], "other_endings": ["in the same DFT with YIr₂ ending in Ir, Y at 0.5 Å, Ir₃ at 2.2 Å, which ranks 0.14 J/m² behind: contact potential +1.71 eV and work of separation 3.10 J/m², with a bare work function of 3.52 eV for YIr₂ and Au–Ir nearest across (its joined cell's furthest atom, of Au, moved 1.72 Å; less sure, for a rearranged joined cell)", "in the same DFT with YIr₂ ending in Y, Ir₃ at 1.6 Å, which ranks 0.84 J/m² behind: contact potential +2.94 eV and work of separation 2.40 J/m², with a bare work function of 2.29 eV for YIr₂ and Au–Ir nearest across (its joined cell's furthest atom, of Au, moved 1.94 Å; less sure, for a rearranged joined cell)"], "bonding": "shortest distance across 2.73 Å (Au–Ir, the film's atom first); contacts within 1.17 times their covalent radii and 0.7 Å of both atoms' shortest: Au–Ir 12.3 per nm² at 2.73–2.80 Å, Au–Y 37.8 per nm² at 2.85–3.42 Å", "structure": {"cell_A": [[10.626, 0.0, 0.0], [-5.313, 9.202, 0.0], [0.0, 0.0, 35.84]], "symbols": "Ir Ir Ir Y Ir Y Ir Ir Ir Y Ir Y Ir Ir Ir Y Ir Y Ir Ir Ir Y Ir Y Ir Ir Ir Y Ir Y Ir Ir Ir Y Ir Y Ir Ir Ir Y Ir Y Ir Ir Ir Y Ir Y Ir Ir Ir Y Ir Y Ir Ir Ir Y Ir Y Ir Ir Ir Y Ir Y Ir Ir Ir Y Ir Y Au Au Au Au Au Au Au Au Au Au Au Au Au Au Au Au Au Au Au Au Au Au Au Au Au Au Au Au Au Au Au Au Au Au Au Au Au Au Au Au Au Au Au Au Au Au Au Au Au Au Au Au Au Au Au Au Au Au Au Au Au Au Au Au Au", "substrate_atoms": 72, "positions_from_the_learned_potential_A": [[4.01, 0.75, 6.58], [1.32, 0.76, 6.58], [2.66, 3.08, 6.58], [0.01, 3.06, 7.85], [2.66, 1.54, 8.7], [-5.31, 9.2, 9.16], [1.32, 2.31, 10.8], [-1.31, 2.31, 10.79], [-2.65, 9.18, 10.8], [0.0, 0.0, 12.44], [0.02, 3.07, 13.0], [2.66, 1.54, 13.47], [-1.32, 3.83, 15.17], [1.32, 3.84, 15.22], [-0.0, 1.55, 15.19], [2.65, 1.56, 16.69], [5.31, 9.19, 17.29], [0.02, 3.08, 17.99], [1.35, 5.35, 6.58], [-1.33, 5.36, 6.58], [0.0, 7.68, 6.58], [-2.65, 7.67, 7.85], [0.01, 6.14, 8.7], [-2.65, 4.6, 9.16], [-1.34, 6.91, 10.8], [-3.96, 6.91, 10.79], [0.0, 4.58, 10.8], [-2.66, 4.6, 12.44], [-2.66, 7.67, 12.99], [0.0, 6.13, 13.47], [-3.99, 8.43, 15.15], [-1.33, 8.44, 15.15], [-2.66, 6.14, 15.15], [0.02, 6.13, 16.69], [-2.64, 4.6, 17.28], [-2.66, 7.67, 17.76], [9.32, 0.75, 6.58], [6.64, 0.76, 6.58], [7.97, 3.08, 6.58], [5.32, 3.06, 7.85], [7.97, 1.54, 8.7], [0.0, 9.2, 9.16], [6.63, 2.31, 10.8], [4.01, 2.31, 10.79], [2.66, 9.18, 10.8], [5.31, 0.0, 12.44], [5.3, 3.08, 13.0], [7.97, 1.53, 13.47], [3.98, 3.83, 15.21], [6.63, 3.83, 15.19], [5.31, 1.55, 15.18], [7.96, 1.53, 16.69], [5.31, 0.01, 17.29], [5.28, 3.09, 17.99], [6.67, 5.35, 6.58], [3.98, 5.36, 6.58], [5.32, 7.68, 6.58], [2.66, 7.67, 7.85], [5.32, 6.14, 8.7], [2.66, 4.6, 9.16], [3.97, 6.91, 10.8], [1.35, 6.91, 10.79], [5.32, 4.58, 10.8], [2.66, 4.6, 12.44], [2.66, 7.65, 13.0], [5.31, 6.13, 13.47], [1.33, 8.43, 15.18], [3.97, 8.44, 15.18], [2.65, 6.14, 15.21], [5.29, 6.12, 16.69], [2.66, 4.6, 17.38], [2.65, 7.64, 17.99], [-1.42, 8.85, 29.26], [3.48, 1.3, 26.89], [2.25, 0.12, 24.57], [-1.2, 9.05, 22.3], [3.95, 0.82, 19.54], [-4.28, 8.14, 29.26], [0.62, 0.59, 26.89], [4.7, 8.61, 24.57], [-4.58, 8.23, 22.31], [1.29, 0.78, 19.57], [-2.24, 6.02, 29.26], [-2.65, 7.67, 26.89], [6.75, 6.49, 24.57], [-2.18, 5.72, 22.31], [-2.66, 7.67, 20.6], [3.48, 7.43, 29.26], [3.07, 9.08, 26.89], [1.84, 7.91, 24.57], [3.38, 7.37, 21.97], [9.25, 0.75, 19.53], [5.52, 5.31, 29.26], [5.12, 6.96, 26.89], [3.88, 5.78, 24.57], [5.52, 5.34, 22.17], [5.26, 7.64, 19.57], [7.57, 3.19, 29.26], [7.16, 4.84, 26.89], [5.93, 3.66, 24.57], [7.45, 3.1, 22.21], [6.64, 5.36, 19.54], [0.62, 6.73, 29.26], [0.21, 8.38, 26.89], [-1.02, 7.2, 24.57], [0.59, 6.69, 22.17], [0.02, 7.7, 19.57], [2.66, 4.6, 29.26], [2.25, 6.25, 26.89], [1.02, 5.07, 24.57], [2.66, 4.6, 22.24], [1.34, 5.41, 19.7], [4.71, 2.48, 29.26], [4.3, 4.13, 26.89], [3.07, 2.95, 24.57], [4.71, 2.59, 21.95], [4.01, 5.33, 19.7], [6.75, 0.35, 29.26], [6.34, 2.01, 26.89], [5.11, 0.83, 24.57], [6.88, 0.29, 22.2], [6.62, 0.83, 19.54], [-0.2, 3.89, 29.26], [-0.61, 5.54, 26.89], [-1.84, 4.37, 24.57], [-0.1, 3.83, 21.96], [-1.28, 5.37, 19.55], [1.85, 1.77, 29.26], [1.44, 3.42, 26.89], [0.21, 2.24, 24.57], [1.89, 1.76, 22.17], [2.6, 3.07, 19.7], [9.61, 1.06, 29.26], [-1.42, 2.71, 26.89], [7.97, 1.54, 24.57], [9.59, 1.2, 22.2], [8.01, 3.06, 19.54]], "relaxed_positions_A": [[4.01, 0.75, 6.58], [1.32, 0.76, 6.58], [2.66, 3.08, 6.58], [0.01, 3.06, 7.85], [2.66, 1.54, 8.7], [-5.31, 9.2, 9.16], [1.32, 2.31, 10.8], [-1.31, 2.31, 10.79], [-2.65, 9.18, 10.8], [0.0, 0.0, 12.44], [0.03, 3.08, 13.03], [2.66, 1.54, 13.46], [-1.33, 3.83, 15.19], [1.34, 3.84, 15.22], [-0.01, 1.53, 15.19], [2.65, 1.56, 16.7], [5.33, 9.19, 17.32], [0.02, 3.08, 17.99], [1.35, 5.35, 6.58], [-1.33, 5.36, 6.58], [0.0, 7.68, 6.58], [-2.65, 7.67, 7.85], [0.01, 6.14, 8.7], [-2.65, 4.6, 9.16], [-1.34, 6.91, 10.8], [-3.96, 6.91, 10.79], [0.0, 4.58, 10.8], [-2.66, 4.6, 12.44], [-2.66, 7.68, 13.0], [0.0, 6.13, 13.46], [-3.99, 8.44, 15.15], [-1.31, 8.44, 15.14], [-2.66, 6.12, 15.14], [0.01, 6.12, 16.7], [-2.65, 4.63, 17.3], [-2.66, 7.68, 17.75], [9.32, 0.75, 6.58], [6.64, 0.76, 6.58], [7.97, 3.08, 6.58], [5.32, 3.06, 7.85], [7.97, 1.54, 8.7], [0.0, 9.2, 9.16], [6.63, 2.31, 10.8], [4.01, 2.31, 10.79], [2.66, 9.18, 10.8], [5.31, 0.0, 12.44], [5.28, 3.09, 13.03], [7.97, 1.53, 13.46], [3.98, 3.84, 15.22], [6.65, 3.83, 15.19], [5.32, 1.53, 15.18], [7.96, 1.54, 16.7], [5.3, -0.0, 17.31], [5.27, 3.1, 18.0], [6.67, 5.35, 6.58], [3.98, 5.36, 6.58], [5.32, 7.68, 6.58], [2.66, 7.67, 7.85], [5.32, 6.14, 8.7], [2.66, 4.6, 9.16], [3.97, 6.91, 10.8], [1.35, 6.91, 10.79], [5.32, 4.58, 10.8], [2.66, 4.6, 12.44], [2.65, 7.65, 13.03], [5.31, 6.13, 13.46], [1.33, 8.43, 15.19], [3.99, 8.44, 15.18], [2.66, 6.13, 15.22], [5.29, 6.13, 16.7], [2.66, 4.6, 17.41], [2.64, 7.65, 17.99], [-1.43, 8.83, 29.28], [3.47, 1.28, 26.9], [2.24, 0.1, 24.58], [-1.22, 9.06, 22.33], [3.93, 0.82, 19.54], [-4.3, 8.12, 29.28], [0.61, 0.57, 26.9], [4.69, 8.6, 24.58], [-4.57, 8.22, 22.34], [1.26, 0.79, 19.63], [-2.25, 6.0, 29.28], [-2.66, 7.65, 26.9], [6.73, 6.47, 24.58], [-2.18, 5.72, 22.33], [-2.66, 7.67, 20.6], [3.47, 7.42, 29.28], [3.06, 9.07, 26.9], [1.83, 7.89, 24.58], [3.39, 7.35, 21.96], [9.22, 0.75, 19.54], [5.51, 5.29, 29.28], [5.1, 6.94, 26.9], [3.87, 5.76, 24.58], [5.52, 5.32, 22.21], [5.23, 7.65, 19.62], [7.56, 3.17, 29.28], [7.15, 4.82, 26.9], [5.92, 3.64, 24.58], [7.44, 3.08, 22.25], [6.62, 5.37, 19.55], [0.61, 6.71, 29.28], [0.2, 8.36, 26.9], [-1.03, 7.18, 24.58], [0.59, 6.7, 22.22], [0.02, 7.71, 19.61], [2.65, 4.58, 29.28], [2.24, 6.23, 26.9], [1.01, 5.06, 24.58], [2.65, 4.58, 22.3], [1.34, 5.42, 19.72], [4.7, 2.46, 29.28], [4.29, 4.11, 26.9], [3.06, 2.93, 24.58], [4.71, 2.58, 21.89], [3.99, 5.33, 19.76], [6.74, 0.34, 29.28], [6.33, 1.99, 26.9], [5.1, 0.81, 24.58], [6.88, 0.27, 22.25], [6.59, 0.85, 19.59], [-0.21, 3.88, 29.28], [-0.62, 5.53, 26.9], [-1.85, 4.35, 24.58], [-0.11, 3.84, 21.92], [-1.28, 5.37, 19.57], [1.84, 1.75, 29.28], [1.43, 3.4, 26.9], [0.2, 2.22, 24.58], [1.86, 1.76, 22.23], [2.59, 3.07, 19.75], [9.6, 1.04, 29.28], [-1.43, 2.7, 26.9], [7.96, 1.52, 24.58], [9.58, 1.21, 22.23], [8.0, 3.08, 19.57]], "largest_force_eV_per_A": 0.02}, "notes_on_the_results": {"warnings": ["The joined cell has rearranged, moving an atom of Au in Au by 1.3 Å, and another search could end elsewhere."]}, "run_times": ["structure search with the learned potential PET-MAD and D3 (137 atoms): 410 s on 16 vCPUs (AMD EPYC).", "r²SCAN+rVV10 relaxation of a slab in our DFT code, 5 runs (65 to 137 atoms): 79 to 490 s each on 16 vCPUs (AMD EPYC, Intel Xeon).", "r²SCAN+rVV10 single point of a slab in our DFT code, 3 runs (137 atoms): 246 to 427 s each on 60 vCPUs (Intel Xeon).", "r²SCAN+rVV10 single point of a slab in our DFT code, 2 runs (65 to 72 atoms): 54 to 112 s each on 16 vCPUs (AMD EPYC).", "r²SCAN+rVV10 relaxation of a slab in our DFT code, 2 runs (72 atoms): 239 to 792 s each on 16 vCPUs (AMD EPYC, Intel Xeon).", "r²SCAN+rVV10 single point of a slab in our DFT code, 2 runs (72 atoms): 300 to 453 s each on 16 vCPUs (AMD EPYC)."]}